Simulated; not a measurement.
{"formula": "Ga2Te3", "space_group": "Cc", "property": "spontaneous polarisation and its reversal", "method": {"name": "r²SCAN+rVV10, with a search for a non-polar structure from which the Berry phase could be followed, at 0 K", "program": "The DFT code, with our own scripts for that search", "known_error": "The error of these figures isn't known, since our tests against measurement counted no such run."}, "notes": ["Of six far references that were found, DFT was given only the two that a learned potential, PET-OMat, chose after relaxing each itself. No value here is the potential's.", "The search can miss a real ferroelectric, as in our tests it did NaNO₂, which reverses by turning its groups.", "The values leave out spin–orbit coupling.", "The remaining notes are on the crystal's structure and ground state.", "Without spin–orbit coupling, a narrow gap in r²SCAN+rVV10 of a compound of Sb, Te, Hg or Tl can be too wide as well as too narrow.", "With spin–orbit coupling a gap in r²SCAN+rVV10 is usually too narrow, so it needn't be nearer the real one than the gap without."], "caution": "Some of these results are doubtful; see the notes after them.", "values": {"spontaneous_polarisation_μC_per_cm2": null, "switching_barrier_upper_bound_meV_per_atom": null, "polar_well_depth_upper_bound_meV_per_atom": null, "ideal_switching_field_upper_bound_MV_per_cm": null}, "structure": {"cell": {"a": 7.231, "b": 12.634, "c": 7.21, "beta": 108.83}, "sites": [["Ga", "4a", 0, 0.0866, 0], ["Ga", "4a", 0.0283, 0.2497, 0.5032], ["Te", "4a", 0.1275, 0.4176, 0.3581], ["Te", "4a", 0.1384, 0.2637, 0.8915], ["Te", "4a", 0.1697, 0.0772, 0.3873]], "relaxed_in": "r²SCAN+rVV10", "starting_structure": "a calculated one from the Materials Project"}, "ground_state": {"method": "r²SCAN+rVV10", "program": "dft", "energy_above_hull_meV_per_atom": 0, "magnetic_order": "none"}, "notes_on_the_results": {"notes": ["This run failed a check, so its figures are only in these notes, as calculated, and aren't given as values. The non-polar structure that was found is so distant that, without a firm path to it, it says little of the polar well.", "No polarisation or barrier is given. The reference is a non-polar structure halfway to the reversed crystal, but it has no gap, or one under 0.15 eV, in r²SCAN+rVV10 (whose gaps are usually too narrow). Each atom is taken straight to a nearby place of its kind in the reversed copy, so routes on which a group turns far, and most on which layers slide, aren't tried.", "Relaxed with its symmetry held, the reference has space group C2/c, and came out 201 meV per atom above the crystal.", "With its own axes and origin, it has a = 7.617 Å, b = 12.703 Å, c = 7.667 Å and beta = 117.82°, with Ga at 8f (0.0887, 0.1997, 0.1083), Te at 4e (0, 0.0363, 0.25), Te at 4e (0, 0.3638, 0.25) and Te at 4e (0, 0.7242, 0.25).", "Another reference, in space group P-1, lies 360 meV per atom above the crystal. It gives no polarisation, since it has no gap, or one under 0.15 eV, in r²SCAN+rVV10 (whose gaps are usually too narrow).", "The search found only far references, which take a large shear, or a shift of over 1.2 Å for some atom or 0.56 Å as a root mean square. A real crystal may well not switch by so long a route."]}, "run_times": {"this_property": ["The learned potential PET-OMat, screening of polarisation-switching paths (10 atoms, 6 paths): 34 s on 4 vCPUs (AMD EPYC).", "r²SCAN+rVV10 relaxation, 5 runs (10 atoms): from 16 s (256 k-points, 2 steps) to 34 s (120 k-points, 7 steps) on 16 vCPUs (AMD EPYC), summing to 2.2 min.", "r²SCAN+rVV10 single point (10 atoms, 294 k-points): 22 s on 16 vCPUs (AMD EPYC).", "Together these used 43 vCPU-minutes."]}}